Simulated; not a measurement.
{"fragment": "SiBr4", "formula": "SiBr4", "face": "C49-TiSi₂(021)", "about": "Part of a network of reactions for the thermal atomic layer deposition of TiSi2 on itself. The slab was cut from the crystal at rev-vdW-DF2's lattice (a = 3.537, b = 13.585, c = 3.572 Å), and is 8.6 Å thick, with its lowest 56% of atoms held and Si outermost. In rev-vdW-DF2 it had the lowest surface energy, by only 0.1%, of 34 endings of 9 low-index faces that aren't polar, each in its smallest cell, at chemical potentials midway between those of the film's equilibria with its two neighbouring solids. In rev-vdW-DF2's tests of this slab with Cl, CO and an adatom, a finer k-mesh than the energies' moved an energy of adsorption by up to 0.010 eV (0.7%), a wider cell (where the site was the same) by 0.01 eV (0.8%), and more held layers by 0.04 eV (3.3%), where the percentages are of those energies' mean size. By rev-vdW-DF2's static energies this ending would take up more Si even at the film's Si-poor limit, so a lone fragment here binds to a face that would probably be partly covered. The solid TiSi2 of a cycle's reactions is the usual form, against which this one's static energy is -0.015 eV an atom in rev-vdW-DF2. The film is taken to be this form of the crystal, though it may grow in another, or be amorphous.", "method": "Plane-wave PAW DFT. rev-vdW-DF2 made the structures and vibrations, from starts that learned potentials proposed, and r²SCAN+rVV10, optB88-vdW and RPBE are single points on those structures. optB88-vdW is close kin to rev-vdW-DF2, so their agreement shows little, and RPBE has no dispersion, so it binds large fragments too weakly. A star marks what is adsorbed. Each fragment is alone in its cell on a clean face, where a film that grows is crowded and rough. Energies are electronic, with no zero-point energy unless they say so. The slab is Ti30Si60, with its lowest 50 atoms held, in a cell of 1.36 nm² by 27.5 Å, with a dipole correction. Its k-mesh is 2×2 shifted for structures and 3×3 for energies, which are extrapolated from a Gaussian smearing of 0.2 eV. Each energy had a search for lower electronic states. rev-vdW-DF2's also tested for a magnet, and the other methods have spin only where it found one. Free molecules and solids were relaxed in rev-vdW-DF2 too, in cells and meshes of their own, and each method has one cutoff for them and the slab. Atoms count as bonded within 1.22 times the sum of their covalent radii plus 0.1 Å, and hollows of different stacking aren't told apart. Wavenumbers are with the slab held still, so by the reduced mass the stretch of a bond to one of its atoms is too low, by up to about half where that atom is much the lighter.", "search": "The learned potential PET-MAD relaxed 112 starts, which were made by bringing the free molecule down onto the face, so a form that lies behind a barrier isn't among them. It then tried 96 changes to the lowest. Another learned potential relaxed 144 more starts. DFT relaxed 5 of the proposed structures.", "known_errors": ["Against 9 binding energies of H, O and small molecules on Ru, Rh and Ir, derived from measurements, the mean absolute error was 0.33 eV (29% of the mean size) in rev-vdW-DF2, 0.49 (43%) in r²SCAN+rVV10, 0.33 (29%) in optB88-vdW and 0.29 (25%) in RPBE. In rev-vdW-DF2, all of them were too strong. RPBE's error is mostly that of NH₃ and two alkanes, which it binds too weakly or not at all. In rev-vdW-DF2, 7 differences between them of over 0.2 eV (0.61 on average) were 25% off, and 100% had the right sign. So rev-vdW-DF2 missed our pass mark (0.2 eV and 25%, with differences under 50% off and 85% right in sign). Trends between faces are barely tested. No measured case had a halogen, a precursor or a large ligand, or was on Mo or a compound.", "A random 75 early fragments were searched again, about three times as hard and from another seed. In rev-vdW-DF2 that found a state over 0.1 eV lower (3% of a mean formation energy) in 6 of them, by at most 0.8 eV. The larger ones among them had had about 50 to 65 starts on PET-MAD, where later ones have 112."], "adsorption_energy_eV": {"reaction": "SiBr4(g) → SiBr4*", "rev-vdW-DF2": -0.45, "r²SCAN+rVV10": -0.44, "optB88-vdW": -0.56, "RPBE": 0.22, "range": "0.78 eV, 187% of their mean size (0.12 eV without RPBE)", "signs": "differ, but only by RPBE's"}, "formation_energy_eV": {"reaction": "4 HBr(g) + SiH4(g) → SiBr4* + 4 H2(g)", "rev-vdW-DF2": -3.44, "r²SCAN+rVV10": -3.58, "optB88-vdW": -3.65, "RPBE": -2.41, "range": "1.24 eV, 38% of their mean size (0.21 eV without RPBE)", "signs": "agree"}, "desorption": {"about": "Whole, by detailed balance with an ideal gas, assuming that every collision sticks with no barrier, on 15 sites a nm². It may react sooner. The adsorbate's atoms vibrate harmonically on a rigid slab, with imaginary modes and those under 50 cm⁻¹ raised to that, which understates the entropy of what is loosely bound.", "°C": [200, 300, 400], "rev-vdW-DF2_zero_point_change_on_adsorbing_eV": 0.02, "free_energy_of_adsorption_at_10_Pa_eV": {"rev-vdW-DF2": [0.83, 1.08, 1.33], "r²SCAN+rVV10": [0.83, 1.08, 1.33], "optB88-vdW": [0.71, 0.96, 1.21]}, "log10_rate_constant_per_s": {"rev-vdW-DF2": [12.4, 13.1, 13.5], "r²SCAN+rVV10": [12.5, 13.1, 13.5], "optB88-vdW": [11.2, 12.1, 12.6], "range": [1.3, 1.0, 0.9]}, "unbound_at_this_structure_or_too_weakly_bound_for_a_rate_in": ["RPBE"]}, "in_rev-vdW-DF2": {"bonded": "no bond to the slab", "bonds_to_the_slab_Å": "none, and the nearest contact is 3.56 Å", "own_bonds_Å": {"Br1–Si2": 2.22, "Si2–Br3": 2.21, "Si2–Br4": 2.22, "Si2–Br5": 2.21}, "bader_charge_e": -0.02, "bader_charges_e": {"Br1": -0.62, "Si2": 2.48, "Br3": -0.62, "Br4": -0.62, "Br5": -0.63}, "work_function_eV": {"clean": 4.95, "with_it": 4.75}, "largest_move_of_a_slab_atom_Å": 0.01, "wavenumbers_cm-1": "4 8 11 22 24 26 81 83 124 126 126 229 451 457 473", "structure_Å": "Br1 0.00 0.00 3.34; Si2 0.61 -2.03 3.98; Br3 0.48 -2.18 6.18; Br4 2.71 -2.37 3.35; Br5 -0.70 -3.54 3.03"}, "run_times": ["a search for a fragment's poses with the learned potential PET-MAD (95 atoms): 432 s on 16 vCPUs (AMD EPYC).", "relaxations with a learned potential, and not DFT (95 atoms): 13 s on one shared H100.", "rev-vdW-DF2 relaxation of a slab, 6 runs (90 to 95 atoms): 52 to 224 s each on 16 vCPUs (AMD EPYC, Intel Xeon).", "rev-vdW-DF2 single point on a slab, with a search for lower electronic states, 3 runs (90 to 95 atoms): 22 to 804 s each on 16 vCPUs (AMD EPYC, Intel Xeon).", "r²SCAN+rVV10 single point on a slab, with a search for lower electronic states, 2 runs (90 to 95 atoms): 124 to 268 s each on 16 vCPUs (AMD EPYC, Intel Xeon).", "optB88-vdW single point on a slab, with a search for lower electronic states, 2 runs (90 to 95 atoms): 68 to 122 s each on 16 vCPUs (Intel Xeon).", "RPBE single point on a slab, with a search for lower electronic states, 2 runs (90 to 95 atoms): 38 to 48 s each on 16 vCPUs (AMD EPYC, Intel Xeon).", "rev-vdW-DF2 force constants of an adsorbate by finite differences in the DFT code (95 atoms): 1,099 s on 16 vCPUs (Intel Xeon)."]}